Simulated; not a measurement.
{"formula": "KCo2Cl6", "space_group": "C2/c", "property": "relaxed structure and formation energy", "method": {"name": "r²SCAN+U+rVV10 (U = 2.3 eV on Co)", "program": "dft", "known_error": "On oxides and halides with a U in our tests, it missed measured formation enthalpies by 0.03 eV per atom and volumes by 2% on average. Its competing phases and elements may have used any of our builds. Put on one zero, their energies agreed within 0.13 meV per atom in nine of ten, but about one magnetic run in fifty ended in another state."}, "notes": ["A learned potential took the relaxation's first steps, and DFT finished it. No distortion of lower symmetry was looked for, except any that an order of spins or orbitals brings, so the crystal may be unstable against one.", "The hull is built from a list of measured and predicted phases of these elements, in the same method. Most of those were relaxed by a learned potential and then loosely by DFT, which in a few left the potential's cell as it was.", "The energies of the metals with a U, and of O₂, F₂ and Cl₂, each have a shift that is fitted to measured formation enthalpies.", "A label such as Cl1 counts that element's sites, in the structure's order.", "The formation energy is relative to bcc K, Co's fitted energy and Cl₂'s fitted energy.", "Our list of phases has no other structure of this formula, so none was compared.", "Its gap is called direct or indirect in the zone of the magnetic cell, which is twice as large as the crystal's primitive cell and folds its bands.", "In our tests on five chlorides and bromides, the gap in r²SCAN with a U was up to 1.5 eV too narrow.", "r²SCAN+U+rVV10 can choose the wrong magnetic order, or give one to a crystal that really has none."], "caution": "Some of these results are doubtful; see the notes after them.", "values": {"formation_energy_eV_per_atom": -1.082, "energy_above_hull_meV_per_atom": 146, "band_gap_eV": 0.14, "gap_is_direct": false, "least_direct_gap_eV": 0.19, "density_g_per_cm3": 2.42, "volume_Å3_per_atom": 28.2, "magnetic_order": "antiferromagnetic", "kind_of_order_is_decided_in_this_method": true, "net_moment_μB_per_formula_unit": 0.0, "dimensions_of_bonding": 3, "is_polar": false, "nearest_neighbours_Å": {"Co–Cl": 2.19, "K–Cl": 3.11}, "neighbours": {"K": "8 Cl (6 at 3.11 to 3.20 and 2 at 3.81 Å)", "Co": "4 Cl at 2.19 to 2.29 Å [CoCl₄ tetrahedron, angles 103 to 111°]", "Cl1": "1 Co at 2.21 Å and 3 K (1 at 3.18, 1 at 3.20 and 1 at 3.81 Å)", "Cl2": "1 Co at 2.19 Å and 1 K at 3.11 Å", "Cl3": "2 Co at 2.26 and 2.29 Å (108° apart)"}, "shortest_distances_of_other_pairs_Å": {"Co–Co": 3.68}, "lowest_mixture_of_other_formulas": [{"formula": "CoCl2", "space_group": "R-3m", "share_of_atoms": 0.5, "formation_energy_eV_per_atom": -1.06, "structure_is_from": "the Materials Project"}, {"formula": "KCoCl3", "space_group": "Pnma", "share_of_atoms": 0.278, "formation_energy_eV_per_atom": -1.556, "structure_is_by_analogy": true}, {"formula": "KCl3", "space_group": "Pnma", "share_of_atoms": 0.222, "formation_energy_eV_per_atom": -1.197, "structure_is_from": "our own calculations"}], "energy_above_that_mixture_meV_per_atom": 146}, "structure": {"cell": {"a": 12.471, "b": 13.424, "c": 6.103, "beta": 96.48}, "sites": [["K", "4e", 0, 0.1192, 0.25], ["Co", "8f", 0.1896, 0.4233, 0.2384], ["Cl", "8f", 0.1322, 0.0818, 0.7224], ["Cl", "8f", 0.125, 0.2926, 0.0542], ["Cl", "8f", 0.1271, 0.4322, 0.5721]], "relaxed_in": "r²SCAN+U+rVV10 (U = 2.3 eV on Co)", "before_relaxation": {"source": "a calculated one from the Alexandria database", "space_group": "C2/c", "cell": {"a": 13.495, "b": 13.835, "c": 6.349, "beta": 97.76}, "sites": [["K", "4e", 0, 0.1279, 0.25], ["Co", "8f", 0.2093, 0.4242, 0.2643], ["Cl", "8f", 0.127, 0.0828, 0.7041], ["Cl", "8f", 0.1302, 0.3028, 0.11], ["Cl", "8f", 0.1594, 0.4384, 0.5907]]}}, "notes_on_the_results": {"notes": ["The crystal's relaxation moved far from the starting structure.", "Through its 4 Cl, Co shares corners with 2 Co (Co–Cl–Co 108°). That count leaves out K.", "Occupations of the d shells' natural orbitals, out of 1 for each spin, with U = 2.3 eV on Co: Co, majority 1.00 × 3, 0.99 × 2 and minority 0.99, 0.81, 0.17, 0.14, 0.13.", "The electrons with a U may settle in several states, and this is the lowest that a search found in this cell."]}, "run_times": {"relaxation_and_ground_state": ["The learned potential PET-OMat, first guess at the structure, which DFT may not use (18 atoms): 9 s on 4 vCPUs (AMD EPYC).", "r²SCAN+U+rVV10 single point, 12 runs (spin-polarised): from 19 s (18 atoms, 54 k-points, light settings) to 83 s (36 atoms, 32 k-points, light settings) on 16 vCPUs, summing to 11 min.", "r²SCAN+U+rVV10 search for the lowest filling of the orbitals (18 atoms, 9 k-points, spin-polarised, light settings): 17 min on 4 vCPUs (AMD EPYC).", "r²SCAN+U+rVV10 search for the lowest filling of the orbitals (36 atoms, 4 k-points, spin-polarised, light settings): 27 s on 16 vCPUs (AMD EPYC).", "r²SCAN+U+rVV10 single point, 12 runs: from 6 s (18 atoms, 24 k-points, spin-polarised) to 59 s (36 atoms, 96 k-points, spin-polarised) on 16 vCPUs, summing to 4.2 min.", "r²SCAN+U+rVV10 relaxation, 2 runs (spin-polarised): 35 s (18 atoms, 72 k-points, 9 steps) and 6.4 min (36 atoms, 40 k-points, 8 steps) on 16 vCPUs.", "r²SCAN+U+rVV10 single point with band energies, 2 runs (36 atoms, 96 k-points, spin-polarised): 54 s (bands at 30 k-points) and 4.2 min (bands at 81 k-points) on 16 vCPUs.", "Together these used 8.4 vCPU-hours."]}}